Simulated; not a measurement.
{"material": "amorphous SiO₂/largely crystalline HfO₂ with an oxide layer of 50% Mg and 50% Th", "family": "dipole layers between amorphous silica and largely crystalline hafnia", "design": {"dopant": "Th", "codopant": "Mg", "share": 50}, "added_cations_1e14_per_cm2": {"Mg": 3.63, "Th": 3.63}, "method": "Learned potentials made this structure. NEP89 quenched the two films, and PET-MAD relaxed them, and then, with every mass set to 25 u, melted the middle of the stack at 5000 K, held it at 3200 K for 4.5 ps, cooled it to 1400 K in 9 ps and then to 100 K, and relaxed it. r²SCAN at 500 eV (PAW, Γ point, dipole correction) then relaxed it for up to 12 steps, towards 0.12 eV/Å. Atoms tagged 0 stayed where the potentials put them, and those tagged 2 moved as one body. The undoped stacks' and crystalline oxides' values were calculated beforehand in the DFT code, with the same PAW files. A threshold shift is the vacuum step of a blank, which is the same stack with a layer of HfO₂, less this stack's.", "check_against_measurements": "This method missed its check: for six elements, differences between mean shifts were 0.32 V off, where 0.25 was allowed and predicting no change gives 0.44. That supports a large change's direction, and not its size. The other quantities are unchecked. No measured shift was compared for Th.", "limits": "There is no silicon channel, gate metal or fixed charge, and the layer was put at the interface by hand. The potentials have no explicit long-range electrostatics. PET-MAD's energies favour large dipoles more than r²SCAN's do, so it probably exaggerates differences between layers. The slab's free faces can set its gap. The melt's height is fixed by an assumed volume for each oxide, which the added thickness mostly repeats.", "note": "This is one small glass. Its step scatters from glass to glass by 0.6 to 1.2 V, depending on the layer, so only the mean of many is a prediction. A state's shares are as the DFT code divides it among the atoms, and another division would give other shares.", "zero_of_the_shifts": "The blank only adds HfO₂ to HfO₂, which should shift nothing, yet its vacuum step lies 0.26 ± 0.05 V from that of the stack with no layer, for an unknown cause. So the zero of these shifts is unsure by about that much, and those from the blank were mostly more negative than the measured ones.", "threshold_shift_of_all_cells_V": {"mean": -0.279, "standard_error": 0.066, "cells": 128, "mean_from_the_stack_with_no_layer": -0.014}, "r2SCAN": {"vacuum_step_hafnia_less_silica_eV": -1.761, "slab_gap_eV": 3.975, "highest_filled_state_shares": {"Si": 0.03, "O": 0.95, "Hf": 0.0, "Mg": 0.02, "Th": 0.0}, "lowest_empty_state_shares": {"Si": 0.0, "O": 0.39, "Hf": 0.59, "Mg": 0.0, "Th": 0.01}, "threshold_shift_V": 0.357, "largest_force_left_eV_per_angstrom": 0.106, "dopants": {"Mg": {"effective_coordination_number": 3.84, "oxygen_bond_angstrom": 2.0, "share_of_its_oxygens_on_Si": 0.65, "share_of_its_oxygens_on_Hf": 0.41}, "Th": {"effective_coordination_number": 6.07, "oxygen_bond_angstrom": 2.363, "share_of_its_oxygens_on_Si": 0.54, "share_of_its_oxygens_on_Hf": 0.62}}, "Si_O_Si_bridges": 38, "oxygens_on_one_Si": 20, "O_O_bonds": 0}, "structure_from_the_learned_potentials": {"cell_angstrom": [10.5, 10.5, 29.0], "elements": "Si O Si O O Si Si O Si O O O O Si O Si O O O O Si O Si O O Si Si Si O O O O Si O O Si O O O Si O O O Si O Si O O O O O O O Si Si O O O O O O O Si Si Si O Si O O Si O O O Hf O O O Hf Hf O Hf O O O O O O O O O O Hf O O O Hf O O O Hf O O O O O Hf O O O Hf O Hf O Hf Hf O Hf O O O O O Hf Hf O Hf Hf O O O Hf O Hf Hf O O Hf O O O Hf O Hf Hf O O Mg Th O O Th Mg O O O Mg O O O Th O Th O Mg", "tags": "00001100011011111111101000011110101011010100110101001100111000000000110012211121221212212221111111212211222122122122121112221111221221122122211111111111111111111111", "positions_angstrom": [[4.75, 7.036, 8.751], [2.42, 5.132, 6.005], [0.911, 1.338, 6.27], [9.968, 1.146, 5.501], [4.505, 8.649, 18.125], [7.124, 5.474, 9.327], [4.015, 5.354, 6.383], [6.361, 6.863, 8.961], [9.177, 10.267, 5.934], [2.068, 6.642, 11.69], [7.085, 1.206, 9.823], [8.077, 5.046, 8.104], [3.004, 4.567, 15.732], [4.619, 2.062, 13.019], [6.028, 4.351, 9.733], [3.414, 8.38, 13.847], [0.886, 4.607, 10.603], [0.872, 4.75, 13.325], [4.567, 0.702, 9.494], [10.11, 7.706, 9.739], [2.037, 4.828, 9.432], [4.184, 5.686, 7.992], [2.864, 7.81, 10.965], [8.884, 2.545, 8.216], [4.571, 6.675, 5.595], [6.017, 2.934, 6.358], [1.333, 4.062, 6.599], [8.173, 0.633, 10.871], [3.468, 8.782, 12.177], [7.4, 7.267, 12.769], [4.226, 7.334, 10.238], [9.097, 10.41, 7.574], [0.871, 5.578, 11.904], [2.568, 8.235, 5.614], [5.094, 0.534, 12.746], [8.727, 3.839, 7.243], [3.288, 6.726, 13.914], [4.769, 2.84, 11.596], [7.56, 3.459, 6.153], [7.115, 5.768, 12.259], [10.188, 4.301, 6.606], [7.902, 9.554, 11.258], [1.618, 2.688, 5.764], [0.97, 7.788, 8.967], [1.833, 6.369, 8.954], [8.972, 4.127, 16.724], [4.386, 8.223, 7.691], [1.528, 2.622, 17.885], [6.209, 0.022, 7.61], [9.598, 0.804, 10.045], [0.701, 8.116, 7.432], [10.209, 9.089, 5.414], [1.401, 6.027, 18.015], [3.587, 6.029, 15.341], [6.171, 10.5, 5.98], [0.667, 1.459, 7.87], [7.875, 5.808, 10.753], [3.434, 4.588, 10.265], [2.038, 8.712, 9.905], [5.818, 1.536, 5.519], [7.659, 10.104, 5.404], [1.819, 3.884, 8.12], [4.148, 8.184, 6.068], [5.887, 1.155, 8.72], [1.2, 8.951, 6.128], [4.926, 4.071, 5.966], [9.696, 1.158, 8.46], [5.078, 9.391, 5.479], [7.961, 4.728, 13.25], [4.898, 4.274, 10.894], [1.77, 10.483, 6.14], [5.759, 2.565, 7.929], [4.349, 0.736, 19.214], [4.306, 2.542, 23.172], [0.306, 9.545, 21.583], [1.482, 4.258, 19.976], [5.193, 5.884, 15.627], [5.791, 9.639, 19.404], [6.972, 7.792, 22.069], [3.414, 1.66, 16.338], [4.309, 6.04, 23.171], [3.163, 0.792, 23.593], [1.778, 9.565, 17.952], [5.605, 7.79, 23.541], [6.977, 9.441, 17.789], [0.308, 6.044, 21.583], [5.556, 9.544, 21.585], [3.928, 6.102, 18.96], [0.353, 4.291, 23.538], [8.082, 2.542, 21.78], [8.084, 6.042, 21.778], [2.695, 0.932, 18.118], [9.471, 4.228, 19.78], [8.037, 1.351, 12.327], [9.845, 7.156, 15.393], [5.826, 6.074, 19.431], [9.412, 9.413, 13.739], [1.525, 0.825, 19.898], [8.412, 4.292, 23.591], [2.681, 7.583, 18.3], [5.554, 2.543, 21.585], [3.164, 7.793, 23.593], [3.098, 2.224, 13.57], [1.536, 7.864, 19.968], [0.303, 2.541, 21.58], [9.558, 2.541, 23.168], [3.162, 4.292, 23.596], [7.553, 3.905, 15.97], [5.604, 4.291, 23.541], [9.56, 9.541, 23.171], [6.576, 7.838, 20.023], [9.557, 6.041, 23.168], [0.356, 0.793, 23.54], [10.479, 5.866, 19.458], [1.721, 4.292, 22.067], [2.834, 9.543, 21.781], [9.643, 5.656, 14.086], [5.556, 6.041, 21.584], [10.043, 4.134, 15.442], [9.572, 7.769, 19.004], [3.27, 7.254, 16.368], [8.414, 0.794, 23.596], [4.308, 9.542, 23.17], [6.971, 0.792, 22.07], [2.061, 9.033, 14.407], [0.228, 9.523, 19.384], [8.6, 7.54, 17.086], [9.672, 9.327, 16.919], [2.831, 2.543, 21.782], [2.835, 6.041, 21.781], [5.631, 2.441, 19.458], [5.604, 0.794, 23.542], [1.721, 0.791, 22.066], [5.528, 7.868, 16.426], [5.562, 5.292, 12.036], [8.083, 9.542, 21.787], [1.723, 7.792, 22.067], [6.844, 0.804, 19.95], [8.414, 7.789, 23.595], [0.355, 7.793, 23.539], [6.97, 4.292, 22.067], [9.617, 0.682, 19.125], [0.214, 9.361, 15.118], [0.08, 2.617, 19.429], [9.355, 2.821, 17.608], [0.413, 0.842, 15.442], [2.64, 4.465, 18.43], [5.274, 3.387, 16.201], [4.82, 8.759, 14.593], [6.428, 2.074, 17.643], [8.276, 0.762, 17.153], [4.27, 10.415, 11.12], [10.056, 6.489, 12.27], [9.152, 5.55, 17.515], [5.653, 2.771, 14.068], [7.631, 2.614, 13.799], [7.305, 8.207, 15.571], [7.594, 0.922, 15.032], [6.686, 6.675, 17.673], [1.634, 2.654, 15.184], [6.547, 4.264, 19.881], [7.232, 9.672, 13.547], [4.302, 3.445, 18.329], [8.855, 7.751, 11.142]]}, "structure_after_r2SCAN": {"cell_angstrom": [10.5, 10.5, 29.0], "elements": "Si O Si O O Si Si O Si O O O O Si O Si O O O O Si O Si O O Si Si Si O O O O Si O O Si O O O Si O O O Si O Si O O O O O O O Si Si O O O O O O O Si Si Si O Si O O Si O O O Hf O O O Hf Hf O Hf O O O O O O O O O O Hf O O O Hf O O O Hf O O O O O Hf O O O Hf O Hf O Hf Hf O Hf O O O O O Hf Hf O Hf Hf O O O Hf O Hf Hf O O Hf O O O Hf O Hf Hf O O Mg Th O O Th Mg O O O Mg O O O Th O Th O Mg", "tags": "00001100011011111111101000011110101011010100110101001100111000000000110012211121221212212221111111212211222122122122121112221111221221122122211111111111111111111111", "positions_angstrom": [[4.75, 7.036, 8.751], [2.42, 5.132, 6.005], [0.911, 1.338, 6.27], [9.968, 1.146, 5.501], [4.475, 8.898, 17.959], [7.123, 5.478, 9.318], [4.015, 5.354, 6.383], [6.361, 6.863, 8.961], [9.177, 10.267, 5.934], [2.05, 6.693, 11.649], [7.097, 1.207, 9.798], [8.077, 5.046, 8.104], [2.996, 4.704, 15.667], [4.612, 2.135, 12.988], [6.023, 4.361, 9.715], [3.384, 8.496, 13.778], [0.876, 4.629, 10.602], [0.842, 4.831, 13.323], [4.554, 0.724, 9.472], [10.115, 7.72, 9.743], [2.027, 4.839, 9.428], [4.184, 5.686, 7.992], [2.86, 7.849, 10.929], [8.884, 2.545, 8.216], [4.571, 6.675, 5.595], [6.017, 2.934, 6.358], [1.333, 4.062, 6.599], [8.183, 0.631, 10.835], [3.43, 8.869, 12.119], [7.464, 7.249, 12.805], [4.223, 7.34, 10.236], [9.097, 10.41, 7.574], [0.862, 5.626, 11.887], [2.568, 8.235, 5.614], [5.066, 0.597, 12.738], [8.727, 3.839, 7.243], [3.249, 6.846, 13.83], [4.775, 2.856, 11.536], [7.56, 3.459, 6.153], [7.125, 5.775, 12.243], [10.188, 4.301, 6.606], [7.888, 9.564, 11.246], [1.618, 2.688, 5.764], [0.97, 7.788, 8.967], [1.823, 6.37, 8.934], [8.964, 4.322, 16.692], [4.386, 8.223, 7.691], [1.555, 2.77, 17.775], [6.209, 0.022, 7.61], [9.619, 0.795, 10.041], [0.701, 8.116, 7.432], [10.209, 9.089, 5.414], [1.399, 6.201, 17.894], [3.576, 6.155, 15.248], [6.171, 10.5, 5.98], [0.667, 1.459, 7.87], [7.874, 5.821, 10.739], [3.423, 4.618, 10.262], [2.042, 8.735, 9.853], [5.818, 1.536, 5.519], [7.659, 10.104, 5.404], [1.819, 3.884, 8.12], [4.148, 8.184, 6.068], [5.887, 1.155, 8.72], [1.2, 8.951, 6.128], [4.926, 4.071, 5.966], [9.696, 1.158, 8.46], [5.078, 9.391, 5.479], [7.984, 4.715, 13.194], [4.892, 4.305, 10.869], [1.77, 10.483, 6.14], [5.759, 2.565, 7.929], [4.338, 0.951, 19.096], [4.293, 2.689, 23.054], [0.293, 9.693, 21.465], [1.508, 4.415, 19.85], [5.187, 6.023, 15.489], [5.782, 9.784, 19.289], [6.959, 7.939, 21.951], [3.442, 1.851, 16.283], [4.295, 6.188, 23.053], [3.15, 0.94, 23.476], [1.752, 9.702, 17.797], [5.592, 7.938, 23.423], [7.051, 9.551, 17.763], [0.295, 6.191, 21.465], [5.543, 9.692, 21.467], [3.91, 6.355, 18.919], [0.34, 4.439, 23.42], [8.069, 2.689, 21.662], [8.071, 6.189, 21.66], [2.69, 1.044, 17.998], [9.507, 4.376, 19.709], [8.047, 1.378, 12.267], [9.793, 7.313, 15.359], [5.805, 6.181, 19.322], [9.422, 9.567, 13.73], [1.539, 0.962, 19.776], [8.399, 4.439, 23.473], [2.664, 7.756, 18.187], [5.54, 2.69, 21.467], [3.151, 7.94, 23.475], [3.097, 2.342, 13.525], [1.519, 8.034, 19.851], [0.29, 2.688, 21.462], [9.544, 2.688, 23.05], [3.148, 4.44, 23.478], [7.531, 4.174, 15.97], [5.59, 4.438, 23.423], [9.547, 9.688, 23.054], [6.519, 7.965, 19.909], [9.544, 6.188, 23.05], [0.343, 0.94, 23.422], [10.482, 6.021, 19.353], [1.708, 4.439, 21.949], [2.821, 9.69, 21.663], [9.59, 5.796, 14.052], [5.543, 6.189, 21.466], [10.041, 4.309, 15.425], [9.533, 7.914, 18.971], [3.278, 7.372, 16.282], [8.401, 0.941, 23.478], [4.295, 9.69, 23.052], [6.958, 0.939, 21.952], [2.044, 9.157, 14.357], [0.198, 9.66, 19.232], [8.56, 7.724, 17.063], [9.693, 9.483, 16.933], [2.818, 2.69, 21.664], [2.822, 6.188, 21.663], [5.649, 2.607, 19.343], [5.591, 0.941, 23.424], [1.707, 0.939, 21.948], [5.501, 7.997, 16.333], [5.565, 5.319, 12.017], [8.07, 9.69, 21.669], [1.71, 7.939, 21.949], [6.835, 0.951, 19.834], [8.401, 7.936, 23.477], [0.342, 7.941, 23.421], [6.957, 4.439, 21.949], [9.623, 0.853, 19.039], [0.217, 9.484, 15.099], [0.104, 2.771, 19.322], [9.352, 2.994, 17.54], [0.421, 0.967, 15.436], [2.649, 4.643, 18.29], [5.296, 3.557, 16.104], [4.798, 8.867, 14.504], [6.424, 2.214, 17.53], [8.288, 0.922, 17.086], [4.18, 10.527, 11.117], [10.056, 6.555, 12.24], [9.148, 5.733, 17.502], [5.675, 2.87, 13.981], [7.636, 2.68, 13.664], [7.276, 8.412, 15.512], [7.606, 1.056, 14.973], [6.648, 6.808, 17.57], [1.611, 2.809, 15.128], [6.6, 4.403, 19.803], [7.224, 9.767, 13.526], [4.431, 3.798, 18.242], [8.841, 7.78, 11.116]]}, "run_times": ["melt and quench of 2 cells with the learned potential PET-MAD, 64 runs (164 atoms): 2,047 to 6,307 s each on 4 vCPUs (AMD EPYC, Intel Xeon).", "r²SCAN relaxation, 128 runs (164 atoms): 174 to 1,179 s each on 16 vCPUs (AMD EPYC, Intel Xeon).", "HSE06 single point, 4 runs (164 atoms): 700 to 747 s each on 16 vCPUs (AMD EPYC)."]}